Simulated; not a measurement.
{"formula": "C4H9Br3FMnN", "space_group": "P2_1", "property": "magnetic ground state among collinear orders", "method": {"name": "r²SCAN+rVV10", "program": "dft", "known_error": "On insulators without a U in our tests, it told rightly whether a magnet has a net moment or is an antiferromagnet in 124 of 135, missed measured ordered moments by 0.4 μB on average, and gave an order to 9 of 22 that really have none. Its competing phases and elements may have used any of our builds. Put on one zero, their energies agreed within 0.13 meV per atom in nine of ten, but about one magnetic run in fifty ended in another state."}, "notes": ["The moments are spins alone, and a site's is that within a sphere whose radius is about 0.4 of its atom's shortest bond.", "Without a U, the gap in r²SCAN+rVV10 of a compound with moments on an open d shell can be several times too narrow."], "caution": "Some of these results are doubtful; see the notes after them.", "values": {"magnetic_order": "antiferromagnetic", "kind_of_order_is_decided_in_this_method": true, "net_moment_μB_per_formula_unit": 0.0, "site_moments_μB": {"Mn": [4.47, -4.47]}, "list_of_orders": [{"order": "spins opposed in all of the Mn–Mn pairs at 3.35 Å, all at 7.77 Å and none at 9.36 Å", "energy_meV_per_magnetic_atom": -23}, {"order": "spins opposed in all of the Mn–Mn pairs at 3.35 Å, all at 7.77 Å and all at 9.36 Å", "energy_meV_per_magnetic_atom": -23}, {"order": "the ground state's order (spins opposed in all of the Mn–Mn pairs at 3.35 Å, none at 7.77 Å and none at 9.36 Å)", "energy_meV_per_magnetic_atom": -23}, {"order": "spins opposed in all of the Mn–Mn pairs at 3.35 Å, none at 7.77 Å and all at 9.36 Å", "energy_meV_per_magnetic_atom": -23}, {"order": "parallel spins", "energy_meV_per_magnetic_atom": 0}]}, "structure": {"cell": {"a": 7.779, "b": 6.657, "c": 9.37, "beta": 111.02}, "sites": [["N", "2a", 0.1187, -0.0042, 0.2276], ["H", "2a", 0.0028, 0.4204, 0.8261], ["H", "2a", 0.0558, 0.7314, 0.7584], ["H", "2a", 0.1029, 0.2982, 0.1517], ["H", "2a", 0.1456, 0.7772, 0.4019], ["H", "2a", 0.1848, 0.3992, 0.4527], ["H", "2a", 0.1963, 0.9784, 0.16], ["H", "2a", 0.3317, 0.0665, 0.6043], ["H", "2a", 0.3573, 0.869, 0.3922], ["H", "2a", 0.3607, 0.2881, 0.3983], ["Mn", "2a", 0.5007, 0.864, 0.9979], ["C", "2a", 0.0851, 0.2166, 0.2457], ["C", "2a", 0.2188, 0.909, 0.3852], ["C", "2a", 0.2212, 0.0788, 0.493], ["C", "2a", 0.2234, 0.2671, 0.4029], ["Br", "2a", 0.2094, 0.1221, 0.8889], ["Br", "2a", 0.3172, 0.6161, 0.1155], ["Br", "2a", 0.4025, 0.6125, 0.7565], ["F", "2a", 0.0533, 0.0737, 0.5176]], "relaxed_in": "r²SCAN+rVV10", "starting_structure": "a calculated one from the Open Quantum Materials Database"}, "ground_state": {"method": "r²SCAN+rVV10", "program": "dft", "energy_above_hull_meV_per_atom": 99}, "notes_on_the_results": {"notes": ["By their coarse meshes of k-points, the list's energies can be several meV off.", "Spins are opposed in all of the Mn–Mn pairs at 3.33 Å. The spins form alternating (010) layers, 3.3 Å apart.", "This is the lowest state found from 12 collinear starts. The list's distances and energies, per Mn, are from rougher runs with fewer k-points, on the structure relaxed from parallel spins. With the two compared states relaxed and with the full k-points, this state lies 24 meV per Mn below parallel spins. The order that is lowest in the list has no final run to set against this one, so the pattern of the opposed spins is in doubt. The list leaves out further states, from −12.5 up."]}}